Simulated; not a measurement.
{"formula": "Tl2MgHfO6", "space_group": "R3", "property": "relaxed structure and formation energy", "method": {"name": "r²SCAN", "program": "our DFT code", "known_error": "On oxides and halides in our tests, it missed measured formation enthalpies by 0.07 eV per atom and volumes by 1% on average. Its competing phases and elements may have used any of our builds. Put on one zero, their energies agreed within 0.13 meV per atom in nine of ten, but about one magnetic run in fifty ended in another state."}, "notes": ["A learned potential took the relaxation's first steps, and DFT finished it. No distortion of lower symmetry was looked for, except any that an order of spins or orbitals brings, so the crystal may be unstable against one.", "The values with spin–orbit coupling rest on a further run, with no atom moved. All the others leave it out. In our tests on six compounds, our DFT code and VASP differed by 0.01 eV per atom on average in the coupling's effect on the formation energy.", "The hull is built from a list of measured and predicted phases of these elements, in the same method. Most of those were relaxed by a learned potential and then loosely by DFT, which in a few left the potential's cell as it was.", "In our tests the cohesive energies of 22 transition metals missed by 0.4 eV per atom on average, and a compound carries its elements' errors in proportion.", "Without spin–orbit coupling, which lowers free atoms of Tl, Pb, Bi and Po, the cohesive energy is too high.", "A label such as Tl1 counts that element's sites, in the structure's order.", "The formation energy is relative to hcp Tl, hcp Mg, hcp Hf and O₂ molecules.", "Our list of phases has no other structure of this formula, so none was compared.", "The gap in r²SCAN is typically 20 to 30% too narrow, by our tests."], "structure": {"cell": {"a": 5.512, "c": 14.432}, "sites": [["Tl", "3a", 0, 0, 0], ["Tl", "3a", 0, 0, 0.4928], ["Mg", "3a", 0, 0, 0.7183], ["Hf", "3a", 0, 0, 0.2212], ["O", "9b", 0.0552, 0.3479, 0.2907], ["O", "9b", 0.0588, 0.7053, 0.7907]], "relaxed_in": "r²SCAN", "before_relaxation": {"source": "a calculated one from the Alexandria database", "space_group": "R3", "cell": {"a": 5.564, "c": 14.641}, "sites": [["Tl", "3a", 0, 0, 0], ["Tl", "3a", 0, 0, 0.4932], ["Mg", "3a", 0, 0, 0.7174], ["Hf", "3a", 0, 0, 0.2199], ["O", "9b", 0.0553, 0.3456, 0.2894], ["O", "9b", 0.0605, 0.7065, 0.7902]]}}, "values": {"formation_energy_eV_per_atom": -2.069, "energy_above_hull_meV_per_atom": 58, "cohesive_energy_eV_per_atom": 5.0, "band_gap_eV": 1.49, "gap_is_direct": true, "least_direct_gap_eV": 1.49, "density_g_per_cm3": 9.28, "volume_Å3_per_atom": 12.66, "magnetic_order": "none", "formation_energy_with_spin_orbit_eV_per_atom": -2.05, "band_gap_with_spin_orbit_eV": 1.46, "least_direct_gap_with_spin_orbit_eV": 1.46, "dimensions_of_bonding": 3, "is_polar": true, "nearest_neighbours_Å": {"Hf–O": 2.05, "Mg–O": 2.09, "Tl–O": 2.17}, "neighbours": {"Tl1": "6 O (3 at 2.19 and 3 at 2.42 Å)", "Tl2": "6 O (3 at 2.17 and 3 at 2.52 Å)", "Mg": "6 O (3 at 2.09 and 3 at 2.14 Å) [MgO₆ octahedron, angles 84 to 97°]", "Hf": "6 O (3 at 2.05 and 3 at 2.15 Å) [HfO₆ octahedron, angles 82 to 98°]", "O1": "1 Hf at 2.05 Å, 1 Mg at 2.14 Å and 2 Tl at 2.19 and 2.52 Å", "O2": "1 Mg at 2.09 Å, 1 Hf at 2.15 Å and 2 Tl at 2.17 and 2.42 Å"}, "shortest_distances_of_other_pairs_Å": {"Tl–Hf": 3.19, "Tl–Mg": 3.25, "Tl–Tl": 3.93, "Mg–Hf": 3.96}, "lowest_mixture_of_other_formulas": [{"formula": "Tl2O3", "space_group": "Ia-3", "share_of_atoms": 0.5, "formation_energy_eV_per_atom": -0.783, "structure_is_from": "the Materials Project"}, {"formula": "HfO2", "space_group": "P2_1/c", "share_of_atoms": 0.3, "formation_energy_eV_per_atom": -3.802, "structure_is_from": "the Materials Project"}, {"formula": "MgO", "space_group": "Fm-3m", "share_of_atoms": 0.2, "formation_energy_eV_per_atom": -2.973, "structure_is_from": "the Materials Project"}], "energy_above_that_mixture_meV_per_atom": 58}, "notes_on_the_results": {"notes": ["Through its 6 O, Tl1 shares a face with 1 Hf, edges with 3 Mg, and corners with 6 Tl (Tl–O–Tl 118 to 119°) and 3 Hf. Through its 6 O, Tl2 shares a face with 1 Mg, edges with 3 Hf, and corners with 6 Tl (Tl–O–Tl 118 to 119°) and 3 Mg. Through its 6 O, Mg shares a face with 1 Tl, edges with 3 Tl, and corners with 3 Tl and 6 Hf. Through its 6 O, Hf shares a face with 1 Tl, edges with 3 Tl, and corners with 3 Tl and 6 Mg.", "No moments survive from a start with parallel spins.", "The band gap is direct, at Γ."]}, "run_times": {"relaxation_and_ground_state": ["The learned potential PET-MAD, first guess at the structure, which DFT may not use (10 atoms): 22 s on 4 vCPUs (AMD EPYC).", "Our DFT code, r²SCAN single point, 3 runs (10 atoms): from 9 s (4×4×4 k-mesh) to 17 s (7×7×7 k-mesh) on 4 vCPUs (Intel Xeon), summing to 39 s.", "Our DFT code, r²SCAN relaxation (10 atoms, 4×4×4 k-mesh, 6 steps): 13 s on 4 vCPUs (Intel Xeon).", "Our DFT code, r²SCAN single point with band energies, 3 runs (10 atoms, 4×4×4 k-mesh): from 7 s (bands at 3 k-points) to 18 s (bands at 88 k-points) on 4 vCPUs (Intel Xeon), summing to 34 s.", "Our DFT code, r²SCAN+SOC single point with band energies (10 atoms, 4×4×4 k-mesh, bands at 10 k-points): 22 s on 4 vCPUs (Intel Xeon).", "Together these used 8.7 vCPU-minutes."]}}